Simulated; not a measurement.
{"formula": "Sc3PtC", "space_group": "Pm-3m", "property": "relaxed structure and formation energy", "method": {"name": "r²SCAN", "program": "dft", "known_error": "On alloys and other crystals with few anions or none in our tests, it missed measured formation enthalpies by 0.05 eV per atom and volumes by 1.5% on average. Its competing phases and elements may have used any of our builds. Put on one zero, their energies agreed within 0.13 meV per atom in nine of ten, but about one magnetic run in fifty ended in another state."}, "notes": ["A learned potential took the relaxation's first steps, and DFT finished it. No distortion of lower symmetry was looked for, except any that an order of spins or orbitals brings, so the crystal may be unstable against one.", "The values with spin–orbit coupling rest on a further run, with no atom moved and the spins started along c. All the others leave it out.", "The hull is built from a list of measured and predicted phases of these elements, in the same method. Most of those were relaxed by a learned potential and then loosely by DFT, which in a few left the potential's cell as it was.", "In our tests the cohesive energies of 22 transition metals missed by 0.4 eV per atom on average, and a compound carries its elements' errors in proportion.", "The states at the Fermi level are averaged over about 0.1 eV.", "The formation energy is relative to hcp Sc (ferromagnetic in r²SCAN, unlike the real metal; the moments lower that metal by about 40 meV per Sc atom), fcc Pt and graphite."], "caution": "Some of these results are doubtful; see the notes after them.", "structure": {"cell": {"a": 4.427}, "sites": [["Sc", "3c", 0, 0.5, 0.5], ["Pt", "1a", 0, 0, 0], ["C", "1b", 0.5, 0.5, 0.5]], "relaxed_in": "r²SCAN", "before_relaxation": {"source": "a calculated one from the Alexandria database", "space_group": "Pm-3m", "cell": {"a": 4.445}, "sites": [["Sc", "3c", 0, 0.5, 0.5], ["Pt", "1a", 0, 0, 0], ["C", "1b", 0.5, 0.5, 0.5]]}}, "values": {"formation_energy_eV_per_atom": -0.809, "energy_above_hull_meV_per_atom": 85, "cohesive_energy_eV_per_atom": 5.88, "band_gap_eV": 0.0, "states_at_fermi_level_per_eV_per_atom": 0.81, "unenhanced_sommerfeld_coefficient_mJ_per_K2_per_mol_of_atoms": 1.9, "density_g_per_cm3": 6.54, "volume_Å3_per_atom": 17.36, "magnetic_order": "antiferromagnetic", "kind_of_order_is_decided_in_this_method": true, "net_moment_μB_per_formula_unit": 0.0, "formation_energy_with_spin_orbit_eV_per_atom": -0.809, "band_gap_with_spin_orbit_eV": 0.0, "states_at_fermi_level_with_spin_orbit_per_eV_per_atom": 0.76, "dimensions_of_bonding": 3, "is_polar": false, "nearest_neighbours_Å": {"Sc–C": 2.21, "Sc–Pt": 3.13}, "neighbours": {"Sc": "2 C at 2.21 Å (180° apart), 8 Sc at 3.13 Å and 4 Pt at 3.13 Å", "Pt": "12 Sc at 3.13 Å [cuboctahedron]", "C": "6 Sc at 2.21 Å [CSc₆ octahedron]"}, "lowest_mixture_of_other_formulas": [{"formula": "Sc4C3", "space_group": "I-43d", "share_of_atoms": 0.467, "formation_energy_eV_per_atom": -0.641, "structure_is_from": "the Materials Project"}, {"formula": "Sc3Pt2", "space_group": "P-3m1", "share_of_atoms": 0.333, "formation_energy_eV_per_atom": -1.157, "structure_is_from": "OQMD"}, {"formula": "Sc2Pt", "space_group": "Pnma", "share_of_atoms": 0.2, "formation_energy_eV_per_atom": -1.047, "structure_is_from": "the Materials Project"}], "energy_above_that_mixture_meV_per_atom": 85}, "notes_on_the_results": {"notes": ["Another structure of this formula, one built by analogy with a form of Sc₃AgC, in space group Imma, lies 79 meV per atom below the crystal. That structure has a formation energy of −0.887 eV per atom and 17.4 Å³ per atom, and is listed with 10 atoms in its primitive cell. On its own mesh of k-points, that structure's gap is zero in r²SCAN.", "DFT often gives a metal weak moments that the real one lacks, so this one's may not be real."]}, "run_times": {"relaxation_and_ground_state": ["The learned potential PET-MAD, first guess at the structure, which DFT may not use (5 atoms): 11 s on 4 vCPUs (AMD EPYC).", "r²SCAN single point, 13 runs: from 6 s (5 atoms, 5×5×5 k-mesh, spin-polarised) to 28 s (10 atoms, 216 k-points, spin-polarised, light settings) on 4 vCPUs, summing to 3.1 min.", "r²SCAN single point (10 atoms, 512 k-points, spin-polarised): 14 s on 16 vCPUs (AMD EPYC).", "r²SCAN relaxation, 2 runs (5 atoms, 500 k-points, spin-polarised, 4 steps): 7 to 18 s each on 4 vCPUs.", "r²SCAN single point with band energies (10 atoms, 512 k-points, bands at 144 k-points, spin-polarised): 15 s on 16 vCPUs (AMD EPYC).", "r²SCAN single point with density of states (10 atoms, 128 k-points, 1,024-point k-mesh for the density of states, spin-polarised): 16 s on 16 vCPUs (Intel Xeon).", "r²SCAN+SOC single point with density of states (10 atoms, 128 k-points, 1,024-point k-mesh for the density of states): 52 s on 16 vCPUs (AMD EPYC).", "Together these used 41 vCPU-minutes."]}}